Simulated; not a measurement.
{"formula": "ScZrTiAl", "space_group": "P4/nmm", "property": "relaxed structure and formation energy", "method": {"name": "r²SCAN", "program": "dft", "known_error": "On alloys and other crystals with few anions or none in our tests, it missed measured formation enthalpies by 0.05 eV per atom and volumes by 1.5% on average. Its competing phases and elements may have used any of our builds. Put on one zero, their energies agreed within 0.13 meV per atom in nine of ten, but about one magnetic run in fifty ended in another state."}, "notes": ["A learned potential took the relaxation's first steps, and DFT finished it. No distortion of lower symmetry was looked for, except any that an order of spins or orbitals brings, so the crystal may be unstable against one.", "The hull is built from a list of measured and predicted phases of these elements, in the same method. Most of those were relaxed by a learned potential and then loosely by DFT, which in a few left the potential's cell as it was.", "In our tests the cohesive energies of 22 transition metals missed by 0.4 eV per atom on average, and a compound carries its elements' errors in proportion.", "The states at the Fermi level are averaged over about 0.1 eV.", "Our list of phases has no other structure of this formula, so none was compared."], "values": {"formation_energy_eV_per_atom": -0.228, "energy_above_hull_meV_per_atom": 72, "cohesive_energy_eV_per_atom": 4.73, "band_gap_eV": 0.0, "states_at_fermi_level_per_eV_per_atom": 0.74, "unenhanced_sommerfeld_coefficient_mJ_per_K2_per_mol_of_atoms": 1.73, "density_g_per_cm3": 4.45, "volume_Å3_per_atom": 19.67, "magnetic_order": "none", "dimensions_of_bonding": 3, "is_polar": false, "nearest_neighbours_Å": {"Ti–Al": 2.94, "Sc–Sc": 2.97, "Zr–Al": 2.97}, "neighbours": {"Sc": "4 Sc at 2.97 Å, 4 Zr at 3.17 Å and 4 Al at 3.20 Å [cuboctahedron]", "Zr": "4 Al at 2.97 Å, 4 Ti at 2.97 Å and 4 Sc at 3.17 Å [cuboctahedron]", "Ti": "4 Al at 2.94 Å, 4 Ti at 2.97 Å and 4 Zr at 2.97 Å [cuboctahedron]", "Al": "4 Ti at 2.94 Å, 4 Zr at 2.97 Å and 4 Sc at 3.20 Å [cuboctahedron]"}, "lowest_mixture_of_other_formulas": [{"formula": "Sc3Al", "space_group": "P6_3/mmc", "share_of_atoms": 0.333, "formation_energy_eV_per_atom": -0.295, "structure_is_from": "the Materials Project"}, {"formula": "Ti3Al", "space_group": "P6_3/mmc", "share_of_atoms": 0.333, "formation_energy_eV_per_atom": -0.296, "structure_is_from": "the Materials Project"}, {"formula": "Zr3Al", "space_group": "Pm-3m", "share_of_atoms": 0.333, "formation_energy_eV_per_atom": -0.309, "structure_is_from": "the Materials Project"}], "energy_above_that_mixture_meV_per_atom": 72}, "structure": {"origin_choice": 2, "cell": {"a": 4.194, "c": 8.943}, "sites": [["Sc", "2a", 0.75, 0.25, 0], ["Zr", "2c", 0.25, 0.25, 0.2653], ["Ti", "2b", 0.75, 0.25, 0.5], ["Al", "2c", 0.25, 0.25, 0.7298]], "relaxed_in": "r²SCAN", "before_relaxation": {"source": "a calculated one from the Alexandria database", "space_group": "P4/nmm", "origin_choice": 2, "cell": {"a": 4.2, "c": 8.911}, "sites": [["Sc", "2a", 0.75, 0.25, 0], ["Zr", "2c", 0.25, 0.25, 0.2643], ["Ti", "2b", 0.75, 0.25, 0.5], ["Al", "2c", 0.25, 0.25, 0.7307]]}}, "notes_on_the_results": {"notes": ["The formation energy is relative to hcp Sc (ferromagnetic in r²SCAN, unlike the real metal; the moments lower that metal by about 40 meV per Sc atom), ω-Zr (lower in r²SCAN than its usual form), ω-Ti (lower in r²SCAN than its usual form) and fcc Al.", "No state is clearly lower than this one, of those found from ten collinear starts."]}, "run_times": {"relaxation_and_ground_state": ["The learned potential PET-MAD, first guess at the structure, which DFT may not use (8 atoms): 16 s on 4 vCPUs (AMD EPYC).", "r²SCAN single point, 10 runs (8 atoms): from 7 s (384 k-points, light settings) to 22 s (294 k-points, spin-polarised, light settings) on 4 vCPUs (AMD EPYC), summing to 1.9 min.", "r²SCAN single point, 7 runs (16 atoms, spin-polarised): from 12 s (196 k-points, light settings) to 46 s (288 k-points) on 16 vCPUs (AMD EPYC), summing to 3.3 min.", "r²SCAN relaxation (8 atoms, 294 k-points, 8 steps): 21 s on 4 vCPUs (AMD EPYC).", "r²SCAN single point with band energies (8 atoms, 294 k-points, bands at 144 k-points): 13 s on 4 vCPUs (AMD EPYC).", "Together these used 64 vCPU-minutes."]}}